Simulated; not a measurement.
{"formula": "BaHgSnS4", "space_group": "Pnn2", "property": "spin–orbit splittings at the band edges", "method": {"name": "r²SCAN with spin–orbit coupling", "program": "dft", "known_error": "In our tests on 11 semiconductors with no atom heavier than tellurium, r²SCAN's split-off energies were typically 5% under the measured ones (in Carrier and Wei, arXiv:cond-mat/0403409), while its gaps are usually too narrow, and its spin splittings have had only one test against measurement (Sakano et al., arXiv:1205.3005)."}, "notes": ["The bands, and so the gap, were made self-consistent with spin–orbit coupling, with no atom moved.", "The remaining notes are on the crystal's structure and ground state.", "The gap in r²SCAN+rVV10 is typically 20 to 30% too narrow, by our tests."], "caution": "The crystal's structure or ground state is in some doubt; see the notes after the results.", "values": {"r²SCAN_gap_without_the_coupling_eV": 2.39, "r²SCAN_gap_with_the_coupling_eV": 2.38, "valence_top_at": "Γ", "conduction_bottom_at": "Γ", "valence_spin_splitting_meV": 0, "valence_spin_splitting_coefficient_α_eV_Å": "under 0.05", "conduction_spin_splitting_meV": 0, "conduction_spin_splitting_coefficient_α_eV_Å": "under 0.05"}, "measured": ["Measured on BaHgSnS4 (Ama2): band gap 2.77 eV (powder).", "Measured on BaHgSnS4 (β, orthorhombic): band gap 2.77 eV."], "structure": {"cell": {"a": 10.795, "b": 10.88, "c": 6.637}, "sites": [["Ba", "2a", 0, 0, 0.0314], ["Ba", "2b", 0, 0.5, 0], ["Hg", "4c", 0.1754, 0.1971, 0.5523], ["Sn", "4c", 0.2114, 0.7622, 0.5316], ["S", "4c", 0.0495, 0.756, 0.769], ["S", "4c", 0.0964, 0.2567, 0.2299], ["S", "4c", 0.2267, 0.5798, 0.3182], ["S", "4c", 0.2346, 0.9279, 0.3041]], "relaxed_in": "r²SCAN+rVV10", "starting_structure": "a measured one from the Crystallography Open Database"}, "ground_state": {"method": "r²SCAN+rVV10", "program": "dft", "energy_above_hull_meV_per_atom": 3, "magnetic_order": "none"}, "notes_on_the_results": {"notes": ["Without the coupling, neither edge is a threefold level that lies clear of the other bands, so no split-off energy is given.", "Spins at the valence edge: the band's two branches lie within 1 meV of each other. Near Γ they have no splitting that is linear in k, or one with a coefficient under 0.05 eV Å. The fit gives about 0.042, which is too small to be resolved here.", "Spins at the conduction edge: the band's two branches lie within 1 meV of each other. Near Γ they have no splitting that is linear in k, or one with a coefficient under 0.05 eV Å. The fit gives about 0.007, which is too small to be resolved here.", "The remaining notes are on the crystal's structure and ground state.", "The crystal's relaxation moved far from the starting structure."]}, "run_times": {"this_property": ["r²SCAN single point (28 atoms, 16 k-points): 30 s on 4 vCPUs (Intel Xeon).", "r²SCAN single point (28 atoms, 54 k-points): 15 s on 16 vCPUs (AMD EPYC).", "r²SCAN single point with band energies (28 atoms, 16 k-points, bands at 47 k-points): 24 s on 16 vCPUs (AMD EPYC).", "r²SCAN single point with band energies (28 atoms, 16 k-points, bands at 4 k-points): 19 s on 4 vCPUs (AMD EPYC).", "r²SCAN+SOC single point with band energies (28 atoms, 16 k-points, with a search for the band edges over many further k-points): 3.8 min on 16 vCPUs (AMD EPYC).", "Together these used 74 vCPU-minutes."]}}